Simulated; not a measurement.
{"formula": "RhPtZnAl", "space_group": "P4mm", "property": "relaxed structure and formation energy", "method": {"name": "r²SCAN", "program": "our DFT code", "known_error": "On alloys and other crystals with few anions or none in our tests, it missed measured formation enthalpies by 0.05 eV per atom and volumes by 1.5% on average. Its competing phases and elements may have used any of our builds. Put on one zero, their energies agreed within 0.13 meV per atom in nine of ten, but about one magnetic run in fifty ended in another state."}, "notes": ["A learned potential took the relaxation's first steps, and DFT finished it. No distortion of lower symmetry was looked for, except any that an order of spins or orbitals brings, so the crystal may be unstable against one.", "The values with spin–orbit coupling rest on a further run, with no atom moved. All the others leave it out. In our tests on six compounds, our DFT code and VASP differed by 0.01 eV per atom on average in the coupling's effect on the formation energy.", "The hull is built from a list of measured and predicted phases of these elements, in the same method. Most of those were relaxed by a learned potential and then loosely by DFT, which in a few left the potential's cell as it was.", "In our tests the cohesive energies of 22 transition metals missed by 0.4 eV per atom on average, and a compound carries its elements' errors in proportion.", "The states at the Fermi level are averaged over about 0.1 eV.", "The formation energy is relative to fcc Rh, fcc Pt, hcp Zn and fcc Al.", "Our list of phases has no other structure of this formula, so none was compared."], "caution": "Some of these results are doubtful; see the notes after them.", "values": {"formation_energy_eV_per_atom": -0.867, "energy_above_hull_meV_per_atom": 36, "cohesive_energy_eV_per_atom": 4.91, "band_gap_eV": 0.0, "states_at_fermi_level_per_eV_per_atom": 0.28, "unenhanced_sommerfeld_coefficient_mJ_per_K2_per_mol_of_atoms": 0.65, "density_g_per_cm3": 11.84, "volume_Å3_per_atom": 13.68, "magnetic_order": "none", "formation_energy_with_spin_orbit_eV_per_atom": -0.848, "band_gap_with_spin_orbit_eV": 0.0, "states_at_fermi_level_with_spin_orbit_per_eV_per_atom": 0.28, "dimensions_of_bonding": 3, "is_polar": true, "nearest_neighbours_Å": {"Rh–Al": 2.56, "Rh–Zn": 2.61, "Pt–Al": 2.62}, "neighbours": {"Rh": "4 Al at 2.56 Å, 4 Zn at 2.61 Å, 2 Pt at 2.89 and 3.02 Å and 4 Rh at 3.04 Å", "Pt": "4 Al at 2.62 Å, 4 Zn at 2.65 Å, 2 Rh at 2.89 and 3.02 Å and 4 Pt at 3.04 Å", "Zn": "4 Rh at 2.61 Å, 4 Pt at 2.65 Å, 2 Al at 2.86 and 3.05 Å and 4 Zn at 3.04 Å", "Al": "4 Rh at 2.56 Å, 4 Pt at 2.62 Å, 2 Zn at 2.86 and 3.05 Å and 4 Al at 3.04 Å"}, "lowest_mixture_of_other_formulas": [{"formula": "Pt6Zn5Al", "space_group": "Immm", "share_of_atoms": 0.5, "formation_energy_eV_per_atom": -0.721, "structure_is_from": "Alexandria"}, {"formula": "Rh6ZnAl5", "space_group": "Cmmm", "share_of_atoms": 0.5, "formation_energy_eV_per_atom": -1.087, "structure_is_from": "Alexandria"}], "energy_above_that_mixture_meV_per_atom": 36}, "structure": {"cell": {"a": 3.044, "c": 5.908}, "sites": [["Rh", "1a", 0, 0, 0], ["Pt", "1a", 0, 0, 0.4891], ["Zn", "1b", 0.5, 0.5, 0.7514], ["Al", "1b", 0.5, 0.5, 0.2355]], "relaxed_in": "r²SCAN", "before_relaxation": {"source": "a calculated one from the Alexandria database", "space_group": "P4mm", "cell": {"a": 3.077, "c": 5.955}, "sites": [["Rh", "1a", 0, 0, 0], ["Pt", "1a", 0, 0, 0.4865], ["Zn", "1b", 0.5, 0.5, 0.7495], ["Al", "1b", 0.5, 0.5, 0.2342]]}}, "notes_on_the_results": {"notes": ["In a separate calculation of its elastic constants at 0 K, a strain lowered the structure's energy, so it came out mechanically unstable. These values are for it undistorted.", "No lower state came from starting with parallel spins.", "Its electrons could fill whole bands, but these overlap the next by at least 1.93 eV."]}, "run_times": {"relaxation_and_ground_state": ["The learned potential PET-MAD, first guess at the structure, which DFT may not use (4 atoms): 14 s on 4 vCPUs (AMD EPYC).", "Our DFT code, r²SCAN single point, 4 runs (4 atoms): from 6 s (576 k-points, light settings) to 11 s (576 k-points, spin-polarised, light settings) on 4 vCPUs (AMD EPYC), summing to 33 s.", "Our DFT code, r²SCAN relaxation (4 atoms, 648 k-points, 5 steps): 10 s on 4 vCPUs (AMD EPYC).", "Our DFT code, r²SCAN relaxation (4 atoms, 3,872 k-points, 5 steps): 17 s on 16 vCPUs (AMD EPYC).", "Our DFT code, r²SCAN single point with band energies (4 atoms, 810 k-points, bands at 342 k-points): 13 s on 4 vCPUs (AMD EPYC).", "Our DFT code, r²SCAN single point with density of states (4 atoms, 2,744 k-points): 25 s on 4 vCPUs (AMD EPYC).", "Our DFT code, r²SCAN+SOC single point with density of states (4 atoms, 2,744 k-points): 19 s on 16 vCPUs (AMD EPYC).", "Together these used 16 vCPU-minutes."]}}